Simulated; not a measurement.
{"formula": "IrSi3", "space_group": "P6_3mc", "property": "sound speeds, the Debye temperature, and rough estimates of the thermal conductivity", "method": {"name": "Christoffel's equation for sound, starting from the crystal as relaxed in LDA", "program": "dft", "in_general": "The elastic constants, from strained cells in the ground state's own method, give the speeds and the Debye temperature. Cahill's model gives the conductivity of a glass, and Slack's formula a rough one for the crystal, with no scattering calculated and the anharmonicity guessed from Poisson's ratio. In our test on 51 measured crystals, with r²SCAN's elastic constants, Slack's was typically off by a factor of 2.6, either way. The ground state's own program gives the stresses. Our own scripts fit the elastic constants to them, and apply the published formulas."}, "caution": "Some of these results are doubtful; see the notes after them.", "structure": {"cell": {"a": 4.715, "c": 6.27}, "sites": [["Ir", "2b", "1/3", "2/3", 0], ["Si", "6c", 0.1672, 0.8328, 0.3309]], "relaxed_in": "LDA", "starting_structure": "a calculated one from the Materials Project"}, "values": {"longitudinal_sound_speed_of_a_polycrystal_in_km/s": null, "shear_sound_speed_of_a_polycrystal_in_km/s": null, "Debye_mean_of_the_sound_speeds_in_km/s": null, "highest_sound_speed_in_any_direction_in_km/s": null, "lowest_sound_speed_in_any_direction_in_km/s": null, "acoustic_impedance_of_a_polycrystal_in_MRayl": null, "Debye_temperature_from_the_elastic_constants_in_K": null, "least_lattice_thermal_conductivity_at_300_K_by_Cahill's_model_in_W/(m_K)": null, "lattice_thermal_conductivity_at_300_K_by_Slack's_formula_in_W/(m_K)": null}, "notes_on_the_results": {"notes": ["Sound, from the elastic constants by the DFT code's LDA: there are no speeds to give.", "Stiffness: a strain of about 2% moves atoms by up to 0.37 Å, too far for the stresses to be taken as linear in it, so there are no reliable elastic constants. The crystal is very soft along that motion, or unstable. Atoms of the site Si move furthest, one of them roughly along c, under the strain ε₁ = −0.5%, ε₂ = −1.5%, ε₄ = −1.5%, ε₅ = +2.6%, ε₆ = −1.7% (x along a and y in the plane of a and b).", "A linear fit to the stresses all the same gives, in GPa, C₁₁ = 71.6, C₁₂ = 329, C₁₃ = 76.3, C₃₃ = 186, C₄₄ = 10.6 (atoms relaxed under strains of about 2%, x along a and y in the plane of a and b). By those the crystal would be mechanically unstable. These numbers may be far off, and don't count as results."]}, "run_times": {"this_calculation": ["LDA relaxation in a fixed cell for the elastic constants, 4 runs (8 atoms, 2,156 k-points): from 13 s (4 steps) to 1.9 min (16 steps) on 16 vCPUs, summing to 4.5 min."]}}